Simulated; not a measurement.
{"series": "Y on Nb's site in different crystals", "what_changes": "the host, in order of its band gap", "about": "These values are gathered from the members' own records, and the series may have further members that aren't given here. A pair of members is compared in the methods that have both. The methods disagree on it if two put it in opposite orders, each by more than any stated margin, and it's otherwise too close to tell if one is within that margin. Signs are counted likewise. A percentage is null where the mean size is within the margin. Agreement between methods doesn't show that they're right.", "quantities": [{"quantity": "the acceptor level, at which it turns negative, in eV above the valence-band top", "methods_and_checks": ["Each member is one guest atom in a supercell at one k-point, corrected for the cell's size, and usually by a larger cell in r²SCAN, which in narrow gaps has four. With VASP its structures were searched for in PBEsol and relaxed in r²SCAN, with rVV10 where that is named. The hybrids HSE06 and DD-RSH-CAM, in our DFT code, start mainly from those and from each other's, and r²SCAN's levels are set against HSE06's band edges, so the three aren't independent. Spin–orbit coupling is left out. Where an element has several sites, members may be on different ones. A value that isn't settled is left out, and the members' own records have further doubts. On 104 measured levels r²SCAN was 14% of the gap off on average, which passed our mark. It missed on 3d metals on a site and in Ge. On 105 measured levels HSE06 was 13% of the gap off on average, which passed our mark. It missed on 3d metals on a site, on interstitials and in Ge. On 98 measured levels DD-RSH-CAM was 16% of the gap off on average, which passed our mark. It missed on 3d metals on a site, on interstitials, in Ge, on single acceptors, on interstitial hydrogen and on 3d metals. The tests of the method as it's run here weren't blind: the calculation, and our rules for which values count, were refined after results on those cases had been seen, though nothing was fitted to them. In earlier blind tests against measurement, all three passed our mark on hydrogen and missed it on single donors, and r²SCAN passed it on 3d metals and missed it on single acceptors. A level in the gap is never negative, so the tally of signs says nothing here."], "members": [{"member": "Nb2O5 (C2/c)", "note": "It is (0/−2) in each method.", "r²SCAN": 1.47, "HSE06": 1.56, "DD-RSH-CAM": 2.16}, {"member": "LiNbO3 (R3c)", "note": "It is (0/−2) in each method.", "r²SCAN": 1.42, "HSE06": 1.53, "DD-RSH-CAM": 2.26}], "agreement": {"margin": 0.05, "all methods": {"on_each_member's_sign": {"agree": 2, "disagree": 0}, "on_each_pair's_order": {"agree": 0, "disagree": 0, "too_close_to_tell": 1}}, "HSE06 against r²SCAN": {"on_each_member's_sign": {"agree": 2, "disagree": 0}, "on_each_pair's_order": {"agree": 0, "disagree": 0, "too_close_to_tell": 1}, "mean_difference": 0.1, "mean_absolute_difference_as_percent_of_the_mean_size": 6.9, "mean_absolute_difference_in_changes_between_members_as_percent_of_their_mean_size": 40.0}, "DD-RSH-CAM against r²SCAN": {"on_each_member's_sign": {"agree": 2, "disagree": 0}, "on_each_pair's_order": {"agree": 0, "disagree": 0, "too_close_to_tell": 1}, "mean_difference": 0.765, "mean_absolute_difference_as_percent_of_the_mean_size": 52.9, "mean_absolute_difference_in_changes_between_members_as_percent_of_their_mean_size": 300.0}}}, {"quantity": "formation energy from the elements at 0 K, with the Fermi level in mid-gap, in eV", "methods_and_checks": ["The guest comes from its element at 0 K, and any atom that it replaces returns to its own, so no compound limits their chemical potentials. The Fermi level is in the middle of HSE06's gap, and each method has its own lowest charge there. The elements have r²SCAN's structures and magnetic orders in each method, but for weak moments and moves worth under 0.05 eV, and any change that r²SCAN found in a larger supercell is added in each. Unless it's noted otherwise, the r²SCAN and rev-vdW-DF2 values are VASP's, shifted by our DFT code's difference from it on single points in r²SCAN. The HSE06 value comes from the same code and supercells as its levels, with no dispersion forces. The rev-vdW-DF2 value comes from single points in VASP on r²SCAN's structures and spins, at each charge within 0.5 eV of the lowest in r²SCAN. HSE06's and rev-vdW-DF2's formation energies haven't been checked against measurements."], "members": [{"member": "Nb2O5 (C2/c)", "note": "HSE06's value rests on elemental Nb and Y, and a hybrid is poorly suited to a metal with partly filled d bands. The shift of VASP's values is 0.32 eV upwards.", "r²SCAN": 0.96, "HSE06": 0.87, "rev-vdW-DF2": 0.79}, {"member": "LiNbO3 (R3c)", "note": "HSE06's value rests on elemental Nb and Y, and a hybrid is poorly suited to a metal with partly filled d bands. The shift of VASP's values is 0.52 eV upwards.", "r²SCAN": 1.1, "HSE06": 1.04, "rev-vdW-DF2": 0.97}], "agreement": {"margin": 0.1, "all methods": {"on_each_member's_sign": {"agree": 2, "disagree": 0}, "on_each_pair's_order": {"agree": 1, "disagree": 0}}, "HSE06 against r²SCAN": {"on_each_member's_sign": {"agree": 2, "disagree": 0}, "on_each_pair's_order": {"agree": 1, "disagree": 0}, "mean_difference": -0.075, "mean_absolute_difference_as_percent_of_the_mean_size": 7.3, "mean_absolute_difference_in_changes_between_members_as_percent_of_their_mean_size": 21.4}, "rev-vdW-DF2 against r²SCAN": {"on_each_member's_sign": {"agree": 2, "disagree": 0}, "on_each_pair's_order": {"agree": 1, "disagree": 0}, "mean_difference": -0.15, "mean_absolute_difference_as_percent_of_the_mean_size": 14.6, "mean_absolute_difference_in_changes_between_members_as_percent_of_their_mean_size": 28.6}}}]}